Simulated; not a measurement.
{"formula": "Mg4Ag3In2", "space_group": "C2/m", "property": "optical response and colour of a metal", "method": {"name": "r²SCAN", "program": "dft", "known_error": "In our tests on 21 metals, its reflectance near 633 nm missed the measured one by 4 percentage points in the median, but by 19 to 28 in copper, TiN and AuAl₂, and in an earlier test by 38 in VN."}, "notes": ["The spectrum is that of independent particles, without local fields or spin–orbit coupling. The free electrons' damping isn't calculated, but taken as 0.1 eV. The transitions between bands are smeared by 0.1 eV, and their lifetimes, which would smooth peaks and dips, are left out.", "A reflectance is a flat surface's at normal incidence, and the colour is that of its mirror reflection in daylight. They and ε are means over polarisations. The film is free-standing and has that mean ε, and the sunlight is AM1.5G. The sphere is far smaller than the wavelength, and a value for a range is a mean over photon energy.", "r²SCAN puts the filled d bands of Ag too high, so any transitions from them begin too low, in a true metal by some tenths of an eV.", "The lowest plasmon is taken as the first energy at which ε₁ rises through zero with an ε₂ under 2, or under 5 if that zero is sharp. The strongest peak of energy loss can lie far higher. Over 8 eV ε₁ often grazes zero, so the plasmon can be many eV wide, and another zero could have counted. Its energy hasn't been tested against measurement."], "values": {"unscreened_plasma_energy_of_free_electrons_eV": 6.69, "least_unscreened_plasma_energy_over_polarisations_eV": 6.38, "polarisation_of_plasmon_and_onset": "none, as they are those of the mean ε", "lowest_plasmon_eV": 10.22, "interband_onset_eV": null, "reflectance_percent": {"450 nm": 77, "550 nm": 78, "633 nm": 80, "650 nm": 80}, "permittivity_at_633_nm": {"ε1": -24, "ε2": 18}, "interband_ε2": {"0.5 eV": 106, "0.75 eV": 73, "1 eV": 55, "1.25 eV": 39, "1.5 eV": 28, "2 eV": 17, "3 eV": 7.4, "5 eV": 1.9}, "plasmonic_quality_−ε1/ε2_at_633_nm": 1.3, "colour_CIELAB": {"L*": 91, "a*": 0, "b*": 1, "C*": 1}, "sunlight_absorbed_by_an_opaque_piece_percent": 19, "daylight_through_a_10_nm_film_percent": 20, "width_of_hyperbolic_range_eV": 0.0, "absorption_of_a_small_sphere_in_water_um2_per_um3": {"400 to 700 nm": 10, "700 to 1350 nm": 2.2}, "mean_interband_ε2_from_800_to_2500_nm": 57}, "structure": {"cell": {"a": 9.465, "b": 4.38, "c": 8.934, "beta": 106.65}, "sites": [["Mg", "4i", 0.0209, 0, 0.3403], ["Mg", "4i", 0.3443, 0, 0.1113], ["Ag", "2a", 0, 0, 0], ["Ag", "4i", 0.3436, 0, 0.4442], ["In", "4i", 0.3148, 0, 0.7663]], "relaxed_in": "r²SCAN", "starting_structure": "a calculated one from the Alexandria database"}, "ground_state": {"method": "r²SCAN", "program": "dft", "energy_above_hull_meV_per_atom": 43, "magnetic_order": "none"}, "notes_on_the_results": {"notes": ["The free electrons' plasma energy is 6.69 eV (6.9 at 30° from c, 6.8 at 3° from b and 6.4 at 47° from a). With the transitions between bands, the lowest plasmon lies at 10.22 eV, where the mean ε₁ rises through zero and ε₂, with the free electrons' part, is 0.87.", "The mean ε₂ of the transitions between bands is already over 1 at 0.3 eV, the lowest energy that is looked at, so no onset is given. A clear window, in which it stays under 1 just above the plasmon, is looked for only where the plasmon lies under 5 eV.", "At 633 nm, depending on the polarisation, the reflectance runs from 77 to 84%, a contrast of 7 points.", "The absorption of a small sphere of it in water has no strong, clear peak between 0.5 and 5 eV, but rises to 276 μm² per μm³ by 5 eV. The sphere's plasmon needs ε₁ near −3.5 and a small ε₂.", "The remaining notes are on the crystal's structure and ground state.", "The crystal's relaxation began in space group P-1 with 9 atoms in the primitive cell, and ended within 0.03 Å of the higher symmetry of space group C2/m."]}, "run_times": {"this_property": ["r²SCAN single point with independent-particle optics (9 atoms, 400 k-points, 100-point k-mesh for the optics, 115 bands, k·p interpolation between the k-points): 48 s on 16 vCPUs (AMD EPYC)."]}}